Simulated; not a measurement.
{"formula": "Ca2SiO4", "space_group": "P2_1/c", "property": "refractive index and optical absorption", "method": {"name": "r²SCAN by independent particles, moved to HSE06's gap, without excitons, local fields, phonons or spin–orbit coupling", "program": "dft", "known_error": "In our tests on 54 crystals with direct gaps over 1.2 eV, it missed the refractive index measured below the gap by 3% on average, while Abbe numbers were about a quarter too high, and absorption near the edge was often only half the measured."}, "notes": ["The onsets share the error of HSE06's gap. In our tests on 19 crystals other than halides to which it gave over 6 eV, HSE06 missed the measured gap, mostly an edge of absorption, by 0.65 eV on average, and was usually too narrow.", "The remaining notes are on the crystal's structure and ground state.", "A crystal with this formula and space group has been made, but this one began from another, predicted structure, and needn't have the same arrangement of atoms.", "The gap in r²SCAN is typically 20 to 30% too narrow, by our tests."], "values": {"refractive_index_at_long_wavelengths": 1.67, "electronic_permittivity": 2.79, "refractive_index_at_589_nm": 1.69, "refractive_index_at_589_nm_by_polarisation": {"at 56° from c": 1.68, "along b": 1.69, "at 27° from a": 1.69}, "birefringence_at_long_wavelengths": 0.016, "birefringence_at_589_nm": 0.016, "abbe_number": 61, "onset_of_direct_absorption_at_1_per_μm_eV": 7.12, "onset_above_band_gap_eV": 0.61, "onset_of_direct_absorption_at_10_per_μm_eV": 7.69, "direct_absorption_at_589_nm_per_μm": 0, "efficiency_of_an_ideal_solar_cell_0.5_μm_thick_by_direct_absorption_percent": 0.0}, "measured": ["Measured: refractive index 1.715 (β (larnite), at 589 nm).", "Measured: size of the birefringence 0.023 (larnite, at 589 nm).", "Measured: size of the birefringence 0.016 (β)."], "structure": {"cell": {"a": 5.721, "b": 8.221, "c": 9.109, "beta": 118.4}, "sites": [["Ca", "4e", 0.0832, 0.1573, 0.3729], ["Ca", "4e", 0.3524, 0.0124, 0.1357], ["Si", "4e", 0.2573, 0.694, 0.9625], ["O", "4e", 0.0152, 0.6802, 0.4344], ["O", "4e", 0.1691, 0.6037, 0.7863], ["O", "4e", 0.2877, 0.5611, 0.1034], ["O", "4e", 0.4759, 0.1936, 0.9771]], "relaxed_in": "r²SCAN", "starting_structure": "a calculated one from the Materials Project"}, "ground_state": {"method": "r²SCAN", "program": "dft", "energy_above_hull_meV_per_atom": 7, "magnetic_order": "none"}, "notes_on_the_results": {"notes": ["Every transition is moved up by 1.05 eV, which makes the least direct gap 6.51 eV, as in HSE06. That is also its band gap.", "The transition across r²SCAN's least direct gap, at Γ, is forbidden or nearly so: its Kane energy 2|p|²/m is under 0.01 eV. The first transition at that point whose mean Kane energy is 1 eV or more lies 0.75 eV higher.", "Direct absorption that is under 1 per μm, but can still matter in a thick piece, begins at the least direct gap of 6.51 eV.", "Some polarisation reaches 1 per μm at 7.07 eV, and at 7.27 eV all of them do, a spread of 0.20 eV. The first polarisation lies along b and the last at 45° from c, 90° apart.", "Up to 14 eV, the mean ε₂, smoothed, has peaks of 3.9 at 9.9 eV and 4.0 at 11.3 eV.", "The remaining notes are on the crystal's structure and ground state.", "The crystal lies 7 meV per atom above another structure of this formula, a measured one (COD 9014595) in space group Pnma."]}, "run_times": {"this_property": ["HSE06 single point with band energies (28 atoms, 16 k-points, bands at 5 k-points): 31 s on 16 vCPUs (AMD EPYC).", "r²SCAN single point with independent-particle optics, 2 runs (28 atoms, 40 k-points): 35 s (1 k-point for the optics, 92 empty bands) and 17 min (122 empty bands) on 4 vCPUs (AMD EPYC).", "Together these used 80 vCPU-minutes."]}}